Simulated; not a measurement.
{"formula": "BaSrSb", "space_group": "P4/nmm", "property": "plasma frequency and Fermi velocity", "method": {"name": "r²SCAN+rVV10", "program": "The DFT code and BoltzTraP2 26.3.1", "known_error": "In our tests on 28 metals, its plasma frequencies missed the measured ones by 13% in the median and were mostly too high, most of all in the magnets Fe and FeSn, at 1.7 and 2.6 times the measured."}, "notes": ["BoltzTraP2 interpolated the bands from 300 irreducible k-points. The sums over the Fermi surface are at 300 K, without spin–orbit coupling. The plasma frequency is Drude's, unscreened. All electrons are taken to have one mean free path λ, which isn't calculated. Correlations that make electrons heavier are left out.", "These are the figures of the magnetic order that is given, and can change much with that order."], "caution": "Some of these results are doubtful; see the notes after them.", "structure": {"origin_choice": 2, "cell": {"a": 5.062, "c": 9.386}, "sites": [["Ba", "2c", 0.25, 0.25, 0.356], ["Sr", "2a", 0.75, 0.25, 0], ["Sb", "2c", 0.25, 0.25, 0.7424]], "relaxed_in": "r²SCAN+rVV10", "starting_structure": "a calculated one from the Alexandria database"}, "values": {"plasma_frequency_eV": 0.53, "rms_fermi_velocity_1e5_m_per_s": 2.13, "resistivity_times_mean_free_path_1e-16_ohm_m2": 425, "lowest_plasma_frequency_eV": 0.36, "highest_plasma_frequency_eV": 0.6, "resistivity_times_mean_free_path_along_best_axis_1e-16_ohm_m2": 371, "resistivity_times_mean_free_path_along_worst_axis_1e-16_ohm_m2": 600}, "ground_state": {"method": "r²SCAN+rVV10", "program": "dft", "energy_above_hull_meV_per_atom": 51, "magnetic_order": "antiferromagnetic", "kind_of_order_is_decided_in_this_method": false}, "notes_on_the_results": {"notes": ["The plasma frequency is 0.60 eV in the ab plane and 0.36 along c, with a root mean square of 0.53. On their own k-mesh, these sums have 0.097 states per eV and atom at the Fermi level.", "The resistivity times λ is 371 × 10⁻¹⁶ Ω m² in the ab plane and 600 along c, with a harmonic mean of 425.", "In this method it has few carriers, whose number rests on a slight overlap of the bands, so these figures are only rough.", "The remaining notes are on the crystal's structure and ground state.", "The crystal lies 51 meV per atom above another structure of this formula, one from our own calculations in space group I4/mmm.", "The magnetic order is undecided, since the lowest states are too close to rank with confidence. DFT often gives a metal weak moments that the real one lacks, so this one's may not be real.", "The ground state's bands, in r²SCAN+rVV10, touch or overlap only slightly, and that functional can close a real gap."]}, "run_times": {"this_property": ["r²SCAN+rVV10 single point with band energies, 7 runs (12 atoms, 196 k-points, spin-polarised): from 19 s (bands at 30 k-points) to 62 s (bands at 320 k-points) on 16 vCPUs (AMD EPYC), summing to 4.8 min.", "BoltzTraP2, band interpolation and Boltzmann transport, 4 runs (12 atoms, 12 bands): from 2 s (60 irreducible k-points) to 4 s (300 irreducible k-points) on 4 vCPUs (AMD EPYC), summing to 12 s.", "Together these used 77 vCPU-minutes."]}}